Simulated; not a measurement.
{"material": "AgMg(110) on GaN(10−10) (wurtzite structure)", "family": "metal films on ceramics with which they would react", "design": {"metal": "AgMg(110)", "substrate": "GaN(10-10)"}, "interface": "AgMg(110) on GaN(10−10) (wurtzite structure)", "metal_structure": "caesium chloride", "model": "A clean film on a clean face, at 0 K. It is strained to a common cell with at least six of its atoms to a layer, and never to a smaller one or a multiple of that, even where the two lattices match, so it usually meets the face at many different sites. The work of adhesion is the work to part them, or twice the metal's surface energy if that is less. The contact angle follows from it by the Young–Dupré equation.", "method": "r²SCAN+rVV10 with PAW at 450 eV, in the DFT code. The learned potential PET-MAD searched for the face's reconstruction and the film's placing, and DFT relaxed the lowest that it found, with the ceramic's lower half held and the film's outer layers rigid. There is no dipole correction. Each material's crystal and surface energy, and an insulator's band edges, were calculated once beforehand, and aren't among this design's timed runs.", "check_against_measurements": {"summary": "This method failed its check. On 45 pairs that would react, changes in the work of adhesion were 1.3 J/m² from those of liquid drops, mostly read at second hand, where 0.45 was allowed and predicting none gives 0.94. Under half of the large changes had the right sign. The drops' works were divided by 0.78, for temperature. A real drop lies on the products of its reaction, while this film lies on the unreacted crystal. The angle was not scored, and the height and any barrier are unchecked.", "properties": {}}, "known_limit": "The work to part is the strained film's, while the metal's surface energy is the unstrained one. The contact angle, the cap on the work of adhesion and any interface energy therefore mix the two, and may be biased where the strain changes the film's area by over 5%, as it does in this cell. The size of that bias wasn't calculated.", "warnings": ["The film is perfectly ordered, and none of its elements is let gather at a face. Its contact angle is only formal."], "work_of_adhesion_J_per_m2": 1.59, "work_to_part_J_per_m2": 1.59, "work_to_part_before_sides_relax_J_per_m2": 2.17, "work_to_part_by_PET_MAD_J_per_m2": 1.37, "given_back_as_sides_relax_J_per_m2": {"film": 0.15, "ceramic": 0.43}, "contact_angle_degrees": 63, "metal_surface_energy_J_per_m2": 1.09, "ceramic_surface_energy_mean_of_both_faces_J_per_m2": 2.07, "first_layer_above_highest_ceramic_atom_angstrom": 2.18, "first_layer_to_nearest_ceramic_atom": {"Ag–Ga": {"least_angstrom": 2.53, "mean_angstrom": 2.86, "film_atoms": 6, "film_atoms_near_the_least": 3, "near_means_within_angstrom": 0.35}, "Ag–N": {"least_angstrom": 2.39, "mean_angstrom": 2.96, "film_atoms": 6, "film_atoms_near_the_least": 2, "near_means_within_angstrom": 0.35}, "Mg–Ga": {"least_angstrom": 2.72, "mean_angstrom": 2.82, "film_atoms": 6, "film_atoms_near_the_least": 6, "near_means_within_angstrom": 0.35}, "Mg–N": {"least_angstrom": 2.11, "mean_angstrom": 2.56, "film_atoms": 6, "film_atoms_near_the_least": 4, "near_means_within_angstrom": 0.35}}, "in_the_top_angstrom_of_a_cell_of_the_bare_face": "2 N and 2 Ga", "area_angstrom2": 98.6, "film_principal_strains": [0.0489, 0.0247], "angle_as_laid_between_film_shortest_in_plane_bond_and_face_shortest_repeat_degrees": 35.9, "k_mesh": [3, 3, 1], "electron_barrier_with_HSE06_edges_eV": 1.38, "ceramic_HSE06_gap_on_its_mesh_eV": 3.25, "barrier_range_over_the_middle_atoms_eV": 0.43, "barrier_definition": "The bulk's HSE06 conduction edge, lined up on the electrostatic potential at the slab's middle atoms, less the slab's r²SCAN+rVV10 Fermi level. The range is the span of those atoms' line-ups. That span is between single sites of a thin, relaxed slab, and isn't the mean's error. In 173 test designs the innermost atoms alone moved the mean by at most about 0.25 eV.", "bulk_HSE06_and_r2SCAN_edges_seconds_on_16_CPUs": 12, "crystals": ["AgMg is indexed in Pm-3m, with a = 3.288 Å, as DFT relaxed it. It started from the Crystallography Open Database's entry 1509456, which PET-MAD relaxed first."], "structure_relaxed_by_PET_MAD": {"cell_angstrom": [[9.529, 0.0, 0.0], [0.0, 10.345, 0.0], [0.0, 0.0, 26.469]], "elements": ["Ga", "Ga", "Ga", "Ga", "Ga", "Ga", "N", "N", "N", "N", "N", "N", "Ga", "Ga", "Ga", "Ga", "Ga", "Ga", "N", "N", "N", "N", "N", "N", "Ga", "Ga", "Ga", "Ga", "Ga", "Ga", "N", "N", "N", "N", "N", "N", "Ga", "Ga", "Ga", "Ga", "Ga", "Ga", "N", "N", "N", "N", "N", "N", "Ga", "Ga", "Ga", "Ga", "Ga", "Ga", "N", "N", "N", "N", "N", "N", "Ga", "Ga", "Ga", "Ga", "Ga", "Ga", "N", "N", "N", "N", "N", "N", "Mg", "Mg", "Mg", "Mg", "Mg", "Mg", "Ag", "Ag", "Ag", "Ag", "Ag", "Ag", "Mg", "Mg", "Mg", "Mg", "Mg", "Mg", "Ag", "Ag", "Ag", "Ag", "Ag", "Ag", "Mg", "Mg", "Mg", "Mg", "Mg", "Mg", "Ag", "Ag", "Ag", "Ag", "Ag", "Ag", "Mg", "Mg", "Mg", "Mg", "Mg", "Mg", "Ag", "Ag", "Ag", "Ag", "Ag", "Ag"], "positions_angstrom": [[9.528, 0.158, 5.717], [9.528, 5.331, 5.717], [3.175, 0.158, 5.717], [3.175, 5.331, 5.717], [6.352, 0.158, 5.717], [6.352, 5.331, 5.717], [9.527, 1.953, 5.5], [9.527, 7.125, 5.5], [3.175, 1.953, 5.5], [3.175, 7.125, 5.5], [6.351, 1.953, 5.5], [6.351, 7.125, 5.5], [1.586, 2.57, 6.298], [1.586, 7.743, 6.298], [4.763, 2.57, 6.298], [4.763, 7.743, 6.298], [7.939, 2.57, 6.298], [7.939, 7.743, 6.298], [1.587, 4.512, 6.34], [1.587, 9.685, 6.34], [4.763, 4.512, 6.34], [4.763, 9.685, 6.34], [7.94, 4.512, 6.34], [7.94, 9.685, 6.34], [1.588, 0.008, 8.232], [1.588, 5.181, 8.232], [4.764, 0.008, 8.232], [4.764, 5.181, 8.232], [7.941, 0.008, 8.232], [7.941, 5.181, 8.232], [1.588, 1.957, 8.232], [1.588, 7.13, 8.232], [4.764, 1.957, 8.232], [4.764, 7.13, 8.232], [7.941, 1.957, 8.232], [7.941, 7.13, 8.232], [-0.002, 2.578, 9.119], [0.001, 7.763, 9.117], [3.179, 2.577, 9.12], [3.176, 7.763, 9.116], [6.352, 2.579, 9.096], [6.353, 7.777, 9.07], [-0.0, 4.53, 9.115], [-0.0, 9.717, 9.137], [3.175, 4.53, 9.115], [3.176, 9.718, 9.138], [6.352, 4.529, 9.137], [6.352, 9.724, 9.154], [9.525, 10.346, 11.012], [9.561, 5.168, 10.962], [3.178, 10.346, 11.014], [3.142, 5.169, 10.961], [6.351, 10.327, 11.06], [6.351, 5.184, 11.0], [9.5, 1.954, 11.014], [9.533, 7.12, 10.987], [3.205, 1.954, 11.015], [3.171, 7.12, 10.986], [6.352, 1.946, 10.953], [6.352, 7.11, 10.887], [1.589, 2.605, 11.86], [1.589, 7.81, 11.905], [4.813, 2.675, 11.844], [4.814, 7.747, 11.812], [7.893, 2.675, 11.84], [7.891, 7.747, 11.813], [1.587, 4.512, 11.871], [1.585, 9.75, 11.938], [4.739, 4.604, 11.926], [4.738, 9.676, 11.948], [7.962, 4.604, 11.928], [7.965, 9.675, 11.944], [8.86, 2.178, 14.436], [13.377, 2.181, 14.436], [8.556, 5.5, 13.77], [13.682, 5.498, 13.769], [8.645, 9.319, 13.912], [13.589, 9.31, 13.916], [11.116, 3.925, 14.248], [6.356, 3.601, 14.24], [11.126, 7.225, 14.374], [6.358, 7.366, 14.172], [11.118, 10.932, 14.051], [6.35, 11.128, 14.194], [11.121, 2.181, 16.452], [6.357, 2.183, 16.535], [11.117, 5.605, 16.487], [6.353, 5.632, 16.374], [11.126, 9.108, 16.36], [6.358, 9.106, 16.374], [8.733, 4.122, 16.291], [13.491, 4.118, 16.296], [8.711, 7.37, 16.191], [13.529, 7.367, 16.188], [8.757, 10.649, 16.367], [13.494, 10.654, 16.366], [8.742, 2.187, 18.644], [13.506, 2.187, 18.644], [8.742, 5.635, 18.644], [13.506, 5.635, 18.644], [8.742, 9.084, 18.644], [13.506, 9.084, 18.644], [11.124, 3.911, 18.644], [6.359, 3.911, 18.644], [11.124, 7.359, 18.644], [6.359, 7.359, 18.644], [11.124, 10.808, 18.644], [6.359, 10.808, 18.644], [11.124, 2.187, 20.969], [6.359, 2.187, 20.969], [11.124, 5.635, 20.969], [6.359, 5.635, 20.969], [11.124, 9.084, 20.969], [6.359, 9.084, 20.969], [8.742, 3.911, 20.969], [13.506, 3.911, 20.969], [8.742, 7.359, 20.969], [13.506, 7.359, 20.969], [8.742, 10.808, 20.969], [13.506, 10.808, 20.969]]}, "structure_relaxed_by_DFT": {"cell_angstrom": [[9.529, 0.0, 0.0], [0.0, 10.345, 0.0], [0.0, 0.0, 26.469]], "elements": ["Ga", "Ga", "Ga", "Ga", "Ga", "Ga", "N", "N", "N", "N", "N", "N", "Ga", "Ga", "Ga", "Ga", "Ga", "Ga", "N", "N", "N", "N", "N", "N", "Ga", "Ga", "Ga", "Ga", "Ga", "Ga", "N", "N", "N", "N", "N", "N", "Ga", "Ga", "Ga", "Ga", "Ga", "Ga", "N", "N", "N", "N", "N", "N", "Ga", "Ga", "Ga", "Ga", "Ga", "Ga", "N", "N", "N", "N", "N", "N", "Ga", "Ga", "Ga", "Ga", "Ga", "Ga", "N", "N", "N", "N", "N", "N", "Mg", "Mg", "Mg", "Mg", "Mg", "Mg", "Ag", "Ag", "Ag", "Ag", "Ag", "Ag", "Mg", "Mg", "Mg", "Mg", "Mg", "Mg", "Ag", "Ag", "Ag", "Ag", "Ag", "Ag", "Mg", "Mg", "Mg", "Mg", "Mg", "Mg", "Ag", "Ag", "Ag", "Ag", "Ag", "Ag", "Mg", "Mg", "Mg", "Mg", "Mg", "Mg", "Ag", "Ag", "Ag", "Ag", "Ag", "Ag"], "positions_angstrom": [[9.528, 0.158, 5.717], [9.528, 5.331, 5.717], [3.175, 0.158, 5.717], [3.175, 5.331, 5.717], [6.352, 0.158, 5.717], [6.352, 5.331, 5.717], [9.527, 1.953, 5.5], [9.527, 7.125, 5.5], [3.175, 1.953, 5.5], [3.175, 7.125, 5.5], [6.351, 1.953, 5.5], [6.351, 7.125, 5.5], [1.586, 2.57, 6.298], [1.586, 7.743, 6.298], [4.763, 2.57, 6.298], [4.763, 7.743, 6.298], [7.939, 2.57, 6.298], [7.939, 7.743, 6.298], [1.587, 4.512, 6.34], [1.587, 9.685, 6.34], [4.763, 4.512, 6.34], [4.763, 9.685, 6.34], [7.94, 4.512, 6.34], [7.94, 9.685, 6.34], [1.588, 0.008, 8.232], [1.588, 5.181, 8.232], [4.764, 0.008, 8.232], [4.764, 5.181, 8.232], [7.941, 0.008, 8.232], [7.941, 5.181, 8.232], [1.588, 1.957, 8.232], [1.588, 7.13, 8.232], [4.764, 1.957, 8.232], [4.764, 7.13, 8.232], [7.941, 1.957, 8.232], [7.941, 7.13, 8.232], [-0.004, 2.577, 9.124], [-0.0, 7.758, 9.123], [3.18, 2.577, 9.124], [3.176, 7.758, 9.122], [6.353, 2.572, 9.11], [6.352, 7.779, 9.074], [-0.0, 4.528, 9.098], [-0.001, 9.71, 9.117], [3.176, 4.528, 9.098], [3.176, 9.71, 9.117], [6.352, 4.523, 9.113], [6.352, 9.725, 9.143], [9.519, 10.342, 10.996], [9.556, 5.161, 10.957], [3.183, 10.342, 10.997], [3.144, 5.161, 10.957], [6.351, 10.324, 11.062], [6.351, 5.177, 10.977], [9.499, 1.946, 10.993], [9.536, 7.114, 10.977], [3.206, 1.946, 10.993], [3.168, 7.114, 10.977], [6.353, 1.945, 10.956], [6.352, 7.102, 10.87], [1.589, 2.58, 11.866], [1.588, 7.812, 11.89], [4.807, 2.665, 11.867], [4.816, 7.729, 11.821], [7.899, 2.664, 11.87], [7.888, 7.729, 11.822], [1.586, 4.485, 11.822], [1.586, 9.747, 11.89], [4.745, 4.603, 11.881], [4.736, 9.66, 11.912], [7.956, 4.604, 11.882], [7.967, 9.661, 11.913], [8.895, 2.176, 14.376], [13.348, 2.176, 14.377], [8.465, 5.481, 13.744], [13.776, 5.481, 13.745], [8.626, 9.328, 13.891], [13.617, 9.327, 13.893], [11.119, 4.06, 14.183], [6.358, 3.534, 14.219], [11.126, 7.179, 14.342], [6.357, 7.4, 14.152], [11.12, 10.896, 13.985], [6.357, 11.091, 14.171], [11.122, 2.194, 16.378], [6.359, 2.167, 16.5], [11.124, 5.596, 16.462], [6.36, 5.608, 16.309], [11.124, 9.108, 16.296], [6.359, 9.129, 16.328], [8.75, 4.074, 16.285], [13.499, 4.074, 16.287], [8.704, 7.35, 16.149], [13.543, 7.349, 16.15], [8.773, 10.692, 16.355], [13.476, 10.693, 16.356], [8.74, 2.188, 18.586], [13.504, 2.188, 18.586], [8.74, 5.636, 18.586], [13.504, 5.636, 18.586], [8.74, 9.085, 18.586], [13.504, 9.085, 18.586], [11.122, 3.912, 18.586], [6.358, 3.912, 18.586], [11.122, 7.36, 18.586], [6.358, 7.36, 18.586], [11.122, 10.809, 18.586], [6.358, 10.809, 18.586], [11.122, 2.188, 20.911], [6.358, 2.188, 20.911], [11.122, 5.636, 20.911], [6.358, 5.636, 20.911], [11.122, 9.085, 20.911], [6.358, 9.085, 20.911], [8.74, 3.912, 20.911], [13.504, 3.912, 20.911], [8.74, 7.36, 20.911], [13.504, 7.36, 20.911], [8.74, 10.809, 20.911], [13.504, 10.809, 20.911]]}, "notes_on_the_results": {"warnings": ["By PET-MAD's energies of known phases, these two would react, by 0.07 eV an atom. This is their contact before any new phase has grown."]}, "run_times": ["search of a film's placings with PET-MAD (120 atoms): 43 s on 16 vCPUs (Intel Xeon).", "r²SCAN+rVV10 relaxation of a slab, 5 runs (48 to 120 atoms): 30 to 318 s each on 16 vCPUs (AMD EPYC, Intel Xeon).", "r²SCAN+rVV10 levels of a slab (120 atoms): 112 s on 16 vCPUs (AMD EPYC)."]}